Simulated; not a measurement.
{"formula": "Cu2CdGeTe4", "space_group": "I-42m", "property": "point defect", "of": {"defect": "N on Te's site"}, "method": {"name": "HSE06 supercell at one k-point, with the atoms held where r²SCAN+rVV10 left them after a search in PBEsol, and corrected for its size", "program": "VASP 6.6.1, with our DFT code for the band gap and the permittivities, and pydefect 0.10.1 for the correction", "known_error": "Only two deep acceptors' levels were checked, which were 0.06 and 0.13 eV deeper than measured."}, "notes": ["Only the nearest neighbours are listed, so longer bonds may be left out.", "A shallow level's depth isn't the hybrid's own, since the model takes its mass and permittivity from the study in r²SCAN.", "The remaining notes are on the crystal's structure and ground state.", "r²SCAN+rVV10 puts Cu's and Ag's filled d levels too high, so such a compound's gap is typically 0.6 to 1.1 eV too narrow, and can close.", "With spin–orbit coupling a gap in r²SCAN+rVV10 is usually too narrow, so it needn't be nearer the real one than the gap without."], "caution": "Some of these results are doubtful; see the notes after them.", "structure": {"cell": {"a": 6.151, "c": 11.914}, "sites": [["Cu", "4d", 0, 0.5, 0.25], ["Cd", "2a", 0, 0, 0], ["Ge", "2b", 0, 0, 0.5], ["Te", "8i", 0.2359, 0.2359, 0.3623]], "relaxed_in": "r²SCAN+rVV10", "starting_structure": "a calculated one from the Materials Project"}, "values": {"host_band_gap_eV": 0.68, "stable_charges": [0, -1], "transition_levels": [{"charges": "0/-1", "above_valence_band_eV": 0.04, "below_conduction_band_eV": 0.65, "kind": "shallow acceptor"}]}, "ground_state": {"method": "r²SCAN+rVV10", "program": "our DFT code", "energy_above_hull_meV_per_atom": 13, "magnetic_order": "none"}, "notes_on_the_results": {"notes": ["Charges from +1 to −1 were calculated, in a supercell of 48 atoms whose images lie 11.4 Å apart. There, at one mean-value k-point, away from Γ, VASP relaxed six defect structures with PBEsol, and then, with r²SCAN+rVV10, the best at each charge that the defect held. A relaxation stops, often at its first step in the second functional, once it is predicted to gain under 4 meV more in the first or 8 meV in the second, and that gain is counted. One that runs out of steps may have up to 50 meV left. The size correction (after Kumagai and Oba) uses a static permittivity of 13.0 to 13.9 by axis, from our DFT code's perturbation theory with r²SCAN. That functional gives this crystal a direct gap of only 0.22 eV, so the permittivity is a rough one, from a coarse k-mesh that avoids the points of high symmetry.", "VASP then ran HSE06 on two of the defect's structures and on the perfect cell, with the atoms held. Those are the states that were stable in r²SCAN or might become so, and the hybrid hasn't tested any other charge. The valence-band top is the perfect cell's highest level, moved by r²SCAN's step from its k-point to the true top, and the gap of 0.7 eV is HSE06's by our DFT code. Spin–orbit coupling is left out, and may narrow that gap by up to a few tenths of an eV.", "As the Fermi level rises through the gap, the defect's charge goes from 0 to −1. (0/−1) is shallow: no deeper state of its hole was found, and a hydrogen-like model with a calculated band mass of 0.49 free-electron masses binds it by roughly 0.037 eV. No positive state was found to be stable in the gap.", "Counting from the valence-band top, the study from r²SCAN+rVV10's energies, in the same gap, has (0/−1) shallow, about 0.037 eV from the valence-band top by a hydrogen-like model.", "At a charge of −1, it has 1 Ge at 1.86 Å, 2 Cu at 1.95 Å and 1 Cd at 2.26 Å, where Te had 2 Cu at 2.56 Å, 1 Ge at 2.63 Å and 1 Cd at 2.82 Å, and lies 0.3 Å off the site, and 2 Cu atoms have moved 0.8 Å towards the defect's site.", "In HSE06 some of the charge is in a band at a charge of 0, so that state is left out.", "These further numbers aren't settled. A state at a charge of 0 isn't counted, since some of the charge is in a band. If it is counted, then by HSE06's own states, at 0 and −1, (0/−1) lies 0.04 eV above the valence-band top. The energy of so spread a hole depends on the cell. At its one k-point, the perfect crystal's highest filled level lies 0.14 eV below the valence-band top, and the hole gains up to 0.10 eV by exchange with itself."]}, "run_times": {"this_property": ["Our DFT code, r²SCAN single point, 2 runs (8 atoms): 18 s (75 k-points) and 19 s (200 k-points) on 4 vCPUs (Intel Xeon).", "Our DFT code, r²SCAN single point with band energies, 5 runs (8 atoms): from 10 s (5×5×5 k-mesh, bands at 7 k-points) to 24 s (75 k-points, bands at 4 k-points) on 4 vCPUs, summing to 88 s.", "Our DFT code, HSE06 single point with band energies, 2 runs (8 atoms, 75 k-points): 49 s (bands at 3 k-points) and 61 s (bands at 1 k-point) on 16 vCPUs.", "Our DFT code, HSE06 single point (8 atoms, 75 k-points): 29 s on 16 vCPUs (AMD EPYC).", "Our DFT code, r²SCAN DFPT permittivity and Born charges with their ground state (8 atoms, 32 k-points): 5.6 min on 4 vCPUs (AMD EPYC 9R45).", "Our DFT code, r²SCAN DFPT Γ-point phonons with their ground state (8 atoms, 32 k-points): 66 min on 4 vCPUs (AMD EPYC 7R43).", "pydefect, finite-size charge corrections, 6 runs: 2 s each on 4 vCPUs (Intel Xeon), summing to 12 s.", "Its runs, timed or not, include those on the perfect crystal, and the semilocal search for the defect's structures."]}}